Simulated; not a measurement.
{"formula": "CaGdNi2Al4", "space_group": "Amm2", "property": "electric field gradients and quadrupole couplings", "method": {"name": "r²SCAN", "program": "our DFT code", "known_error": "In our tests on 74 crystals, none a known magnet or with a U, 83 quadrupole couplings lay typically 10% from the measured ones, but small ones can be far off, and in four salts with nearly degenerate d orbitals Fe's Mössbauer splittings were mostly 1.6 to 3 times too large."}, "notes": ["The gradients are for atoms at rest. Vzz is the tensor's principal value of largest size. A coupling is the size of eQVzz/h, for the isotope's tabulated quadrupole moment Q (Stone, IAEA, INDC(NDS)-0833, 2021). A site's number counts its element's sites in the structure's order.", "Spin–orbit coupling is left out, which can move the gradients at and beside Gd. In our tests it moved some heavy elements' by next to nothing, and Bi's in Bi₂Se₃ by over half.", "The gradient at Gd is less sure than the known error says: in our tests on three metals, Gd's was 0.4 to 1.6 times the measured one.", "The gradients are those of the magnetic state, whose order, uneven filling of the orbitals or slight distortion can give a site a gradient or an asymmetry that the structure's symmetry forbids. Where it makes a site's atoms differ, the largest is given. An NQR line leaves out the hyperfine field of that order, which would split it.", "The remaining notes are on the crystal's structure and ground state.", "r²SCAN can choose the wrong magnetic order in a metal."], "caution": "Some of these results are doubtful; see the notes after them.", "values": {"sites": {"Ca": {"Vzz_1e21_V_per_m2": -2.83, "asymmetry": 0.66, "isotope": "43Ca", "quadrupole_coupling_size_MHz": 2.79, "highest_NQR_line_MHz": 0.57}, "Gd": {"Vzz_1e21_V_per_m2": 15.8, "asymmetry": 0.93, "isotope": "155Gd", "quadrupole_coupling_size_MHz": 485, "highest_NQR_line_MHz": 275}, "Ni1": {"Vzz_1e21_V_per_m2": -2.0, "asymmetry": 0.06, "isotope": "61Ni", "quadrupole_coupling_size_MHz": 7.82, "highest_NQR_line_MHz": 3.91}, "Ni2": {"Vzz_1e21_V_per_m2": -2.02, "asymmetry": 0.05, "isotope": "61Ni", "quadrupole_coupling_size_MHz": 7.93, "highest_NQR_line_MHz": 3.97}, "Al1": {"Vzz_1e21_V_per_m2": 2.6, "asymmetry": 0.19, "Vzz_axis": "along c", "isotope": "27Al", "quadrupole_coupling_size_MHz": 9.22, "highest_NQR_line_MHz": 2.75}, "Al2": {"Vzz_1e21_V_per_m2": 2.12, "asymmetry": 0.04, "Vzz_axis": "at 69° to its shortest bond (to Ni)", "isotope": "27Al", "quadrupole_coupling_size_MHz": 7.52, "highest_NQR_line_MHz": 2.25}}}, "structure": {"cell": {"a": 6.959, "b": 4.041, "c": 10.384}, "sites": [["Ca", "2a", 0, 0, 0], ["Gd", "2b", 0.5, 0, 0.1081], ["Ni", "2a", 0, 0, 0.271], ["Ni", "2b", 0.5, 0, 0.8359], ["Al", "4c", 0.1932, 0, 0.7224], ["Al", "4c", 0.3076, 0, 0.3866]], "relaxed_in": "r²SCAN", "starting_structure": "a calculated one from the Open Quantum Materials Database"}, "ground_state": {"method": "r²SCAN", "program": "our DFT code", "energy_above_hull_meV_per_atom": 5, "magnetic_order": "ferromagnetic"}, "notes_on_the_results": {"notes": ["By Löwdin's projections, Al1's p orbital along the axis of Vzz holds 0.76 electrons, and the two across it 0.83 each on average; Al2's p orbital along the axis of Vzz holds 0.78 electrons, and the two across it 0.82 each on average. These counts move charge from anions to cations, so they compare only between sites with like neighbours, and to about 0.03 electron. In our tests an imbalance of under 0.2 electron followed the gradient poorly.", "The gradient at Ni1 and Ni2 is less sure than the known error says. In our repeats of gradients over 0.3 × 10²¹ V/m² that passed our other checks, our DFT code's and VASP's sizes differed by over a quarter at 17 of 48 sites of Ni and 12 of 44 of Ir, against 4% of all others.", "At Ca, Gd, Ni1 and Ni2, a coarser mesh of k-points may change the gradient by up to a quarter, or by 0.04 × 10²¹ V/m² where it is small.", "Where the asymmetry is near 1, Vzz's sign and axis say little."]}, "run_times": {"this_property": ["Our DFT code, r²SCAN single point with electric field gradients, 2 runs (8 atoms, spin-polarised): 59 s (1,344 k-points) and 3.5 min (2,560 k-points) on 16 vCPUs (Intel Xeon).", "Our DFT code, r²SCAN single point (8 atoms, 768 k-points, spin-polarised): 26 s on 16 vCPUs (AMD EPYC).", "Together these used 78 vCPU-minutes."]}}